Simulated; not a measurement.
{"formula": "MgF2", "space_group": "I4_1/amd", "property": "barrier to an ion's migration", "of": {"ion": "F", "charge": -1, "mechanism": "vacancy", "path": "the easiest"}, "method": {"name": "r²SCAN in a supercell, on paths from nudged elastic bands in the learned potential PET-MAD", "program": "The DFT code, with UPET 0.3.1 and ASE 3.30 for the paths", "known_error": "For halide vacancies in seven simple salts in our tests, plain r²SCAN missed measured barriers by about 0.15 eV on average, and made the fluorides' too low."}, "notes": ["The barrier is the least energy, above the lowest form of one isolated vacancy, at which the hops that were found join into an endless path. The energy to make the vacancy, its binding to other defects, and zero-point motion are left out.", "The supercell has 54 atoms and repeats every 9.5 Å, with the crystal's lattice held. The vacancy is made by removing F⁻, against a uniform background charge, so no polaron goes with it.", "The potential's own figures and the neighbours at the saddle come from structures that the learned potential PET-MAD relaxed and DFT didn't. The potential was trained on r²SCAN, and has no notion of charge.", "The search follows a limited number of forms and hops, and can miss a lower path.", "Fixed settings of the search for hops, unless a run says otherwise: BFGS relaxes the defect's forms to 0.015 eV/Å or for 150 steps, whichever comes first. Each hop is first relaxed halfway along, in up to 5 of the roomiest ways past the atoms in between. Only hops that may bear on a barrier, and a few more, get a band, by one of those ways. Another way gets one only if its middle lies below that band's top, so a lower way can be missed. A band starts with 5 to 9 images between its ends, and has springs of 1 eV/Å² and the improved tangent. FIRE moves it to 0.3 eV/Å or for 25 steps, and then, with its top image climbing and looser limits for the others, to 0.04 eV/Å or for 80 steps. A band that passes a resting place is split there. A top image that hasn't settled is then moved on its own, by BFGS. A hop is given up if its ends relax to other places, if over 0.12 eV/Å is left on its top image, or if an atom jumps over 2.2 Å between images. In a larger cell BFGS relaxes each form and saddle to 0.01 eV/Å or for 110 steps, with a saddle kept from moving along its unstable mode, or along its band if none is found. It counts as lost there if its fastest atom's distance to one of its 4 nearest neighbours changes by over 0.3 Å. Any band still running 120 minutes into the search is stopped, and so is any relaxation at 180 minutes.", "Fixed settings of the denser bands in PET-MAD: up to 12 hops that still have no saddle, and may decide the easiest path or the barrier that was asked for, get such bands from two starts, and keep the lower. Those have 7 to 35 images between their ends, whatever number the run has set, and springs of 5 eV/Å². FIRE moves them whole for up to 250 steps, and only then do their top images climb, by BFGS. They are given up 220 minutes into the search, and in this potential the search's other two limits on time are 180 minutes longer than usual.", "Fixed settings of DFT's correction of a hop: it takes up to 10 quasi-Newton steps, which start from the potential's force constants and move no atom over 0.2 Å. They end once the next is predicted to change the energy by under 0.02 eV, or 0.06 after the last that is allowed, and that change is added. A saddle whose first forces reach 0.15 eV/Å (rms) is also tested by a step off it, if any step is left.", "The remaining notes are on the crystal's structure and ground state.", "The gap of a halide in r²SCAN is typically 25 to 35% too narrow, by our tests."], "caution": "Some of these results are doubtful; see the notes after them.", "values": {"barrier_eV": 0.19, "path_crosses_the_crystal": "along a, or along a like direction in a separate row", "hops_calculated_in_DFT": [{"between": "two F sites", "length_Å": 2.54, "direction": "in the ac plane", "saddle_above_the_lowest_form_eV": 0.19}], "neighbours_of_the_moving_ion": {"at_the_limiting_saddle": "2 Mg at 1.84 Å and 6 F at 2.73 to 2.96 Å", "nearest_other_atom_there": "Mg at 3.36 Å", "nearest_Mg_there_had_they_not_moved": "1.54 Å", "nearest_Mg_when_it_is_on_its_lattice_site": "3 at 1.97 to 2.02 Å"}, "by_the_learned_potential_alone": {"barrier_without_size_correction_eV": 0.23, "energies_along_the_limiting_hop_without_size_correction_eV": [0.0, 0.09, 0.19, 0.23, 0.19, 0.09, 0.0], "limiting_hop_bows_by_Å": 0.0}}, "structure": {"origin_choice": 2, "cell": {"a": 3.879, "c": 9.546}, "sites": [["Mg", "4a", 0, 0.75, 0.125], ["F", "8e", 0, 0.25, 0.0861]], "relaxed_in": "r²SCAN", "starting_structure": "a calculated one from the Alexandria database"}, "ground_state": {"method": "r²SCAN", "program": "dft", "energy_above_hull_meV_per_atom": 41, "magnetic_order": "none"}, "notes_on_the_results": {"notes": ["For the vacancy and the saddle, DFT's energy is that of a structure which the potential relaxed and DFT didn't, since DFT's forces on it were already small.", "The barrier isn't corrected for the strain between the defect and its periodic copies, which is often worth 0.1 eV. The potential's correction, from a cell of 324 atoms (16.5 Å), wasn't applied, since its energies shift there against each other by up to 0.12 eV, which for an anion's vacancy may come from a change of its charge in the potential, and not from strain. With the larger cell's energies, the potential's own barrier would go from 0.23 to 0.12 eV. No elastic band was run there, and its forms and saddles were only relaxed again, so one of them may have turned into another.", "On the potential's vacancy and saddle, r²SCAN found forces of 0.05 eV/Å (rms), for which the change from relaxing, under 0.02 eV, was only estimated.", "Of 7 candidate hops, the potential has a finished band for each. With no correction for the cell's size, it has the limiting hop's top at 0.23 eV. The lowest hops that this calculation left to the potential are one of 2.84 Å, with its top at 0.97 eV; one of 3.08 Å along ⟨201⟩, at 1.35 eV; one of 3.68 Å in the bc plane, at 1.74 eV.", "Joining hops into one network in all three directions takes 0.95 eV, by a calculation that rests partly on structures which only the potential relaxed.", "In the supercell the potential has 0.23 eV for the saddle that limits its own easiest path, and on the same structures, with no atom moved, a second potential, PET-OMat, has 0.36 eV.", "The remaining notes are on the crystal's structure and ground state.", "The crystal lies 41 meV per atom above another structure of this formula, one from the Materials Project in space group P4_2/mnm."]}, "run_times": {"this_property": ["The learned potential PET-MAD, relaxations and nudged elastic bands for a vacancy's hops, then single points of the smaller cell in PET-OMat (53 atoms, at least 7 paths, minima and saddles relaxed again with 323 atoms): 16 min on 16 vCPUs (Intel Xeon).", "The learned potential PET-MAD, finite-difference Hessian to precondition DFT's steps, 2 runs (53 atoms): 55 to 57 s each on 4 vCPUs.", "r²SCAN single point, 2 runs (53 atoms, 1 k-point, charged cell): 20 to 21 s each on 4 vCPUs (Intel Xeon).", "Together these used 4.4 vCPU-hours."]}}